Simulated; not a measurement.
{"formula": "Mn2CoAl3", "space_group": "P4/mmm", "property": "surface energy and work function", "of": {"face": "(0 0 1)", "terminations": ["Al, with Co at 1.43 Å beneath it as cut", "Mn, with Al at 1.79 Å and Mn at 3.57 Å beneath it as cut"]}, "method": {"name": "r²SCAN on a slab", "program": "dft", "known_error": "In our r²SCAN tests on four faces of Fe and Ni, work functions were 0.25 to 1.0 eV too low, and Fe's mean surface energy matched measurement; other magnets' are untested."}, "notes": ["The slab was started in the crystal's magnetic order, and no other was tried at the face.", "The surface stress is rough: in our test on one face of a metal, it went from 0.8 to 1.9 N/m with the mesh and the thickness.", "The moments are sizes, for each element's outermost atoms, however deep those lie. Each is within a sphere whose radius is about 0.4 of its atom's shortest bond, so a change in that bond at the face changes the value by that alone.", "The cut breaks 51.1 Mn–Al (2.65 Å) bonds per nm², for the two new faces together.", "The slab's two sides differ, so its energy and stress are their means, and any pair of numbers is in the order of the terminations.", "The slab is bare and stoichiometric. A learned potential (PET-OMat) chose its cut and starting positions, from which r²SCAN relaxed it, with its middle held. A reconstruction may have been missed, and no other thickness was tried.", "The remaining notes are on the crystal's structure and ground state.", "r²SCAN puts the magnetic metals Cr, Fe and Co too low in energy beside many of their compounds, so one that has been made can seem unstable, most of all where that element is among its competing phases.", "r²SCAN can give a metal moments that are too large, or that the real one lacks, and can choose the wrong order.", "r²SCAN's large moments on Mn made several metals' volumes over 5% too large in our tests."], "values": {"mean_surface_energy_J_per_m2": 1.95, "work_function_eV": [3.41, 3.73], "mean_tensile_surface_stress_averaged_over_directions_N_per_m": -1.2, "outer_atoms_move_out_from_slab_middle_A": [{"Al": -0.06}, {"Mn": -0.09}], "moment_within_spheres_of_topmost_atoms_μB": [{"Co": 0.73, "Mn": 3.16}, {"Co": 0.37, "Mn": 3.81}], "their_moment_within_spheres_in_the_crystal_μB": [{"Co": 0.45, "Mn": 3.11}, {"Co": 0.45, "Mn": 3.11}]}, "structure": {"cell": {"a": 2.798, "c": 9.961}, "sites": [["Mn", "2g", 0, 0, 0.3206], ["Co", "1a", 0, 0, 0], ["Al", "1d", 0.5, 0.5, 0.5], ["Al", "2h", 0.5, 0.5, 0.1431]], "relaxed_in": "r²SCAN", "starting_structure": "a calculated one from the Alexandria database", "slab": {"atoms": 12, "thickness_A": 19.9, "surface_cell": {"a": 2.8, "b": 2.8, "gamma": 90.0}}}, "ground_state": {"method": "r²SCAN", "program": "dft", "energy_above_hull_meV_per_atom": 14, "magnetic_order": "antiferromagnetic"}, "notes_on_the_results": {"notes": ["Another cut of this face gives 1.89 J/m², as the mean of its two sides."]}, "run_times": {"this_property": ["The learned potential PET-OMat, first guess at the structure, which DFT may not use (12 atoms): 7 s on 4 vCPUs (AMD EPYC).", "The learned potential PET-OMat, screening and relaxations of candidate slabs, 4 runs: from 39 s (at most 96 atoms, 1 face) to 4.6 min (at most 96 atoms, 11 faces) on 16 vCPUs (AMD EPYC), summing to 8.1 min.", "r²SCAN relaxation in a fixed cell, 6 runs (spin-polarised, cell with vacuum): from 14 s (12 atoms, 169 k-points, 4 steps) to 3.6 min (48 atoms, 26 k-points, 5 steps) on 16 vCPUs (AMD EPYC), summing to 8.4 min.", "r²SCAN single point, 9 runs (spin-polarised): from 20 s (12 atoms, 1,600 k-points) to 2.6 min (12 atoms, 1,860 k-points) on 16 vCPUs (AMD EPYC), summing to 13 min.", "Together these used 7.8 vCPU-hours.", "These runs were for 6 cuts of its faces together."]}}